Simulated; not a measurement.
{"formula": "SrAgAl2", "space_group": "Cmcm", "property": "Bader charges", "method": {"name": "r²SCAN, with Bader's analysis of the density", "program": "our DFT code", "known_error": "In our tests on over 100 crystals, our DFT code's and VASP's mean charges of an element differed by 0.01 e in the median, and by about 0.3 e at most, in perchlorates, where our DFT code's match a calculation with all the electrons."}, "notes": ["A Bader charge is not an oxidation state: in a salt it's usually smaller, and in an alloy it also counts how the atoms share the space.", "Our own script averages the atoms' charges, and gives any maximum of the density on a bond between two like atoms of a non-metal or metalloid to those atoms.", "Electrons between the atoms, as in an electride, count as an atom's unless the density has a maximum there."], "values": {"mean_charges_e": {"Sr": 1.34, "Ag": -2.24, "Al": 0.45}, "mean_basin_volumes_Å3": {"Sr": 21.0, "Ag": 31.7, "Al": 21.0}}, "structure": {"cell": {"a": 4.332, "b": 11.698, "c": 7.474}, "sites": [["Sr", "4c", 0, 0.0505, 0.25], ["Ag", "4c", 0, 0.7742, 0.25], ["Al", "8f", 0, 0.328, 0.0627]], "relaxed_in": "r²SCAN", "starting_structure": "a calculated one from the Alexandria database"}, "ground_state": {"method": "r²SCAN", "program": "our DFT code", "energy_above_hull_meV_per_atom": 35, "magnetic_order": "none"}, "run_times": {"this_property": ["Our DFT code, r²SCAN single point with Bader charges (8 atoms, 540 k-points): 23 s on 4 vCPUs (AMD EPYC)."]}}